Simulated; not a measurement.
{"formula": "YPd4In", "space_group": "F-43m", "property": "electric field gradients and quadrupole couplings", "method": {"name": "r²SCAN", "program": "our DFT code", "known_error": "In our tests on 74 crystals, 83 quadrupole couplings of various elements lay typically 10% from the measured ones, and within 25% four times in five, though small ones can be far off."}, "notes": ["The gradients are for atoms at rest. Vzz is the tensor's principal value of largest size. A coupling is the size of eQVzz/h, for the isotope's tabulated quadrupole moment Q (Stone, IAEA, INDC(NDS)-0833, 2021).", "Spin–orbit coupling is left out, which can move the gradients at and beside In. In our tests it moved some heavy elements' by next to nothing, and Bi's in Bi₂Se₃ by over half.", "The gradient at Pd is what is left of large parts that cancel. In our repeats of gradients over 0.3 × 10²¹ V/m² that passed our other checks, our DFT code's and VASP's sizes differed by over a quarter at 3 of 36 sites of Pd and 12 of 55 of Pt."], "structure": {"cell": {"a": 7.55}, "sites": [["Y", "4a", 0, 0, 0], ["Pd", "16e", 0.6245, 0.6245, 0.6245], ["In", "4c", 0.25, 0.25, 0.25]], "relaxed_in": "r²SCAN", "starting_structure": "a calculated one from the Alexandria database"}, "values": {"sites": {"Y": {"Vzz_1e21_V_per_m2": 0.0}, "Pd": {"Vzz_1e21_V_per_m2": -9.84, "asymmetry": 0.0, "Vzz_axis": "along ⟨111⟩", "isotope": "105Pd", "quadrupole_coupling_size_MHz": 157, "highest_NQR_line_MHz": 47.1}, "In": {"Vzz_1e21_V_per_m2": 0.0}}}, "ground_state": {"method": "r²SCAN", "program": "our DFT code", "energy_above_hull_meV_per_atom": 96, "magnetic_order": "none"}, "notes_on_the_results": {"notes": ["Among the atoms of Pd, Vzz lies along 4 different directions.", "By Löwdin's projections, Pd's d orbitals hold 9.33 electrons, and dxy + dx²−y² − (dxz + dyz)/2 − dz² is +0.04, with z along the axis of Vzz. These counts move charge from anions to cations, so they compare only between sites with like neighbours, and to about 0.03 electron. A positive imbalance makes Vzz more positive, but uneven p orbitals, which aren't counted, often outweigh it."]}, "run_times": {"this_property": ["Our DFT code, r²SCAN single point with electric field gradients, 2 runs (6 atoms): 24 s (12×12×12 k-mesh) and 37 s (15×15×15 k-mesh) on 4 vCPUs (Intel Xeon).", "Our DFT code, r²SCAN single point (6 atoms, 9×9×9 k-mesh): 13 s on 4 vCPUs (Intel Xeon).", "Together these used 4.9 vCPU-minutes."]}}